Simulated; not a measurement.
{"formula": "NiPd3Cu4", "space_group": "P4/mmm", "property": "orbital make-up of the electronic states", "method": {"name": "r²SCAN, with Löwdin's projections of the states", "program": "our DFT code", "known_error": "In our tests on 61 crystals, our DFT code and VASP agreed within 0.05 eV on a centre and 1 point on a share nine times in ten, but another choice of orbitals often changes a share by 10 to 60% of itself, and typically moves a centre by 0.1 eV, or by 0.3 for an early metal's d and 0.7 for a metal's p."}, "notes": ["Our DFT code projects the states on free atoms' orbitals, made orthogonal by Löwdin's method, and our own script averages over energy, so counts and shares are approximate.", "A shell's centre is the mean energy of the middle 80% of its filled states, over all its element's atoms, and its marks are the means around their 10% and 90% points. Its count includes its share of the bonds, so a formally empty shell has one too.", "Energies are from the Fermi level, and states are counted down to −12 eV. A shell may have gaps between its marks, so its centre is a mean and needn't be a level. Weight in a distant band can pull a mark far out, and the centre too.", "Densities of states are of both spins, and are converged to about 5%, except beside narrow peaks and in dips. Those at the Fermi level are averaged over about 0.1 eV, so beside a steep edge they take in its tail.", "The rest of the states lies in shells that aren't named, such as most elements' outer s, or in no orbital, as between the atoms. Most metals' empty p shells aren't projected on, so their neighbours' counts and shares take in part of that weight.", "The remaining notes are on the crystal's structure and ground state.", "r²SCAN can give a metal moments that are too large, or that the real one lacks, and can choose the wrong order."], "caution": "The crystal's structure or ground state is in some doubt; see the notes after the results.", "values": {"filled_shells": {"Ni 3d": {"electrons_per_atom": 8.9, "centre_eV": -1.72, "lower_mark_eV": -3.8, "upper_mark_eV": -0.4}, "Pd 4d": {"electrons_per_atom": 9.5, "centre_eV": -2.56, "lower_mark_eV": -4.6, "upper_mark_eV": -0.6}, "Cu 3d": {"electrons_per_atom": 9.8, "centre_eV": -2.28, "lower_mark_eV": -4.0, "upper_mark_eV": -0.9}}, "states_at_the_fermi_level_per_eV_per_atom": 0.51, "mean_states_per_eV_per_atom_in_ranges_from_the_fermi_level": {"−1.5 to 0 eV": 2.27, "−0.3 to 0 eV": 0.89, "0 to 0.3 eV": 0.44, "0 to 1.5 eV": 0.29}, "shares_at_the_fermi_level_percent": {"Ni 3d": 40, "Pd 4d": 22, "Cu 3d": 20, "the rest": 18}, "states_at_the_fermi_level_per_eV_per_atom_of_its_element": {"Ni 3d": 1.63, "Pd 4d": 0.29, "Cu 3d": 0.2}}, "structure": {"cell": {"a": 2.938, "c": 11.748}, "sites": [["Ni", "1a", 0, 0, 0], ["Pd", "1b", 0, 0, 0.5], ["Pd", "2g", 0, 0, 0.2392], ["Cu", "2h", 0.5, 0.5, 0.1093], ["Cu", "2h", 0.5, 0.5, 0.3702]], "relaxed_in": "r²SCAN", "starting_structure": "a calculated one from the Alexandria database"}, "ground_state": {"method": "r²SCAN", "program": "our DFT code", "energy_above_hull_meV_per_atom": 44, "magnetic_order": "ferromagnetic", "kind_of_order_is_decided_in_this_method": false}, "notes_on_the_results": {"notes": ["Within 1.5 eV of the Fermi level the density of states, per eV and atom and averaged over about 0.1 eV, is highest (4.08) at −1.40 eV. It stays above half of that from −1.78 to −0.83 eV, which reaches beyond those 1.5 eV. Within 1.5 eV of the Fermi level it is lowest (0.22) at +0.65 eV.", "The remaining notes are on the crystal's structure and ground state.", "The magnetic order is undecided, since the lowest states are too close to rank with confidence."]}, "run_times": {"this_property": ["Our DFT code, r²SCAN single point with density of states, 2 runs (8 atoms, 2,904-point k-mesh for the density of states, spin-polarised): 38 s (432 k-points) and 61 s (1,620 k-points) on 16 vCPUs (AMD EPYC)."]}}